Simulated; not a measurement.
{"subject": "A step of wet etching: the Si–N bond of Si(NH₂)₂F–NHSiH₃, attacked in water by OH⁻, with 1 further water molecule", "context": "The cluster is a free molecule that stands for one site of silicon nitride, with no lattice to hold it. The etchant is met in TMAH, KOH and ammonia baths. Clusters and etchants are crossed systematically, so this needn't be a workable etch, and one step's rate isn't a film's etch rate.", "cluster_smiles": "N[Si:1](N)(F)[NH:2][SiH3]", "etchant_smiles": "[OH-:3]", "numbered_atoms": "1 is the centre, 2 leaves it, and 3 or an atom like it attacks. Protons on N, O, S and halogens are free to move, so the names are of the starting forms.", "total_charge": -1, "method": {"search": "A learned potential (OrbMol-v2), with a correction for the solvent that we fitted to DFT, searched at random for the complexes, intermediates and saddles, with protons passing directly or by way of the other molecules. It kept only paths on which the named etchant breaks the named bond, though a water may bind the centre too, and which leave the cluster's other bonds whole. So an attack by another of the molecules, on another bond or on a capping group may be faster. Most of that search ran on a quicker network that we taught to copy the potential, which then refined the lowest. All structures are closed shells, so no path by way of radicals, or of the solid's own electrons and holes, was searched.", "structures_and_vibrations": "B3LYP-D4 in PySCF, in a C-PCM continuum of water with SMD's radii (but at least 2 Å for metals), then converged the lowest candidates, followed each saddle downhill to both its ends by relaxations in short steps, and gave the vibrations, by differences of its forces. Its basis is def2-SVP on H to F, and def2-TZVP on heavier atoms without the main groups' f functions, with diffuse functions on N, chalcogens and halogens. Every structure, vibration and energy here is from DFT or beyond. ", "energies": "Final energies are single points by PySCF, in the def2-TZVPD basis with density fitting, in SMD's continuum of water at 25 °C, with SMD18's radii for Br and I and at least 2 Å for each metal. Elements past Kr have def2's scalar-relativistic core potentials, and there is no other relativity, no spin–orbit coupling and no counterpoise correction. The second continuum is C-PCM, with 1.2 times the van der Waals radii (1.32 Å for H, and at least 2.4 Å for metals) and no surface tensions. The values in a vacuum are on the same structures. There most ions with two or more negative charges don't bind their last electrons, which only the basis holds in. CCSD(T) is a composite estimate of its basis limit in a vacuum, with ωB97M-V's solvation energy added: Hartree–Fock in quadruple zeta, MP2's correlation extrapolated from triple and quadruple zeta (both by PySCF), and Psi4's DLPNO-CCSD(T) less its local MP2 in triple zeta, with its normal cut-offs, but for a tight one on pairs and looser ones on triples. The bases are jun-cc-pV(n+d)Z for H, B to F and Al to Cl, cc-pwCVnZ for the d block, and aug-cc-pwCVnZ less its highest diffuse shell for the heavier p block, with core potentials from Cu on. The d block's outer cores and the heavier p block's d shells are correlated, and other cores are frozen. On 14 small reactions of ours, the local approximation was 0.014 eV (0.6% of their mean size) from canonical CCSD(T) on average, and at most 0.04 eV (3%), and bound every complex a little too weakly.", "charges_and_bond_orders": "Charges, Wiberg's bond orders (both in intrinsic atomic orbitals) and frontier levels are ωB97M-V's in SMD. Atoms are numbered by their lines in that point's own structure, and angles are in degrees.", "free_energies": "A free energy adds to each method's energy the zero-point and thermal terms of a rigid rotor and harmonic oscillator, with Grimme's free-rotor entropy for soft modes, at 1 mol/L. Each state is the lowest arrangement that was found for it, with no symmetry number or entropy of conformers, so values are for one bond. Changes of conformer and of hydrogen bonds, the moves of protons away from an intermediate's centre or within the reactants' and products' complexes, and a metal's uptake of water are all taken to be fast.", "barriers_and_rates": "The barrier is the largest rise in free energy along the path, from the separate reactants, their complex, or any intermediate that is reached before that rise's top. B3LYP-D4, with estimated thermal terms, judges which minima off the path are so reached. But where such a minimum seemed deep enough to raise the barrier, and its way in lay within about 30 kJ/mol of that top, ωB97M-V at 25 °C settles it for all methods. Every method's barrier is along the path that is lowest by ωB97M-V, which needn't be its own lowest. Rates are Eyring's, with no tunnelling or recrossing. The continuum is that of pure water at 25 °C at every temperature, which is a rough stand-in for a hot or concentrated bath, and its own entropy is counted in the energy. Bringing molecules together costs a gas's entropy here, so a barrier from the separate reactants probably grows too fast with temperature, by roughly 15 kJ/mol in 100 K, and these rates give no reliable activation energy."}, "known_errors": "These calculations missed their check against measurements, in every method. On 31 measured rates of molecules in water, ωB97M-V's barriers are 13 kJ/mol (17%) off on average, which is over a hundredfold in rate. It orders 49 of 53 clearly different pairs of molecules' rates rightly, but its differences are about as far off as the measured ones are large. Against 19 etch rates of Si, Ge and their compounds, each taken as one site's barrier, it's 27 kJ/mol (30%) off, and orders only 16 of 21 clear pairs rightly, so it doesn't predict selectivities. Its 22 activation energies are 30 kJ/mol (51%) too low on average. No molecule tested an oxidation, fluoride's attack on Si, or any bond of Si or Ge but Si–O, and nothing tested HfO₂, ZrO₂, a low-k film or any III–V compound but AlN. For Si–N bonds, ωB97M-V's barriers are 38 kJ/mol (40%) too low on average against six etch rates of silicon nitride, and they wrongly make it faster than silica in dilute HF. The continuum alone hydrates a small ion too weakly, so with few waters the separate reactants lie too high, by tens of kJ/mol where there are none, and the levels above them are too low. The barrier can still be much higher, with so little water to carry a proton or hydrate the group that leaves. Water's own path also runs in such a bath, so a barrier above water's doesn't mean that this etchant slows the step. In our own tests, three new searches in place of the one, with an earlier and less thorough way of following them up, moved 102 barriers by 4 kJ/mol (6%) on average, 13 of them by over 10, and by at most 26. Converging and vibrating the structures again in a triple-zeta basis on every atom moved 21 smaller cases' barriers by 1.2 kJ/mol (1.4%) on average, and by at most 4. The forces leave out the grid's response. Adding it, on a finer grid, moved 34 structures' free energies by 0.3 kJ/mol on average (0.4% of a typical barrier), and by at most 3.", "separate_reactants": {"about": "The zero of every level is the cluster alone at 1 mol/L, and the etchant together with its waters at 1 mol/L, each in the continuum.", "cluster": {"centre": "Si2", "centre's_charge": 1.85, "centre's_neighbours": [{"atoms": "Si2–N5", "group": "NH(Si), which leaves", "length_ang": 1.715, "bond_order": 0.76, "charge": -1.21, "hydrogen_bonds_accepted": 0}, {"atoms": "Si2–N1", "group": "NH₂", "length_ang": 1.704, "bond_order": 0.82, "charge": -1.06, "hydrogen_bonds_accepted": 0, "angle_from_the_leaving_atom": 121}, {"atoms": "Si2–N3", "group": "NH₂", "length_ang": 1.691, "bond_order": 0.86, "charge": -1.05, "hydrogen_bonds_accepted": 0, "angle_from_the_leaving_atom": 106}, {"atoms": "Si2–F4", "group": "F", "length_ang": 1.635, "bond_order": 0.59, "charge": -0.6, "hydrogen_bonds_accepted": 0, "angle_from_the_leaving_atom": 104}], "highest_filled_eV": -9.524, "lowest_empty_eV": 0.815}, "etchant_with_its_waters": {"molecules": "OH⁻ + H₂O", "highest_filled_eV": -9.357}}, "mechanism": "associative: the centre takes a new group, and the bond breaks afterwards", "lowest_path_found": [{"point": "the reactants' complex", "molecules": "Si₂H₈N₃F + OH⁻ + H₂O", "free_energy_at_25_C_kJ_per_mol": {"ωB97M-V": 18.8, "PBE0-D3(BJ)": 15.9, "r²SCAN-D4": 13.6, "LC-ωPBE-D3(BJ)": 22.1, "CCSD(T)": 19.5, "ωB97M-V in C-PCM": 13.2}, "energy_without_thermal_terms_by_ωB97M-V_kJ_per_mol": -27.9, "centre": "Si2", "centre's_charge": 1.84, "centre's_neighbours": [{"atoms": "Si2–N5", "group": "NH(Si), which leaves", "length_ang": 1.695, "bond_order": 0.82, "charge": -1.23, "hydrogen_bonds_accepted": 0}, {"atoms": "Si2–N1", "group": "NH₂", "length_ang": 1.717, "bond_order": 0.79, "charge": -1.03, "hydrogen_bonds_accepted": 1, "angle_from_the_leaving_atom": 114}, {"atoms": "Si2–N3", "group": "NH₂", "length_ang": 1.697, "bond_order": 0.85, "charge": -1.06, "hydrogen_bonds_accepted": 0, "angle_from_the_leaving_atom": 113}, {"atoms": "Si2–F4", "group": "F", "length_ang": 1.647, "bond_order": 0.57, "charge": -0.6, "hydrogen_bonds_accepted": 0, "angle_from_the_leaving_atom": 102}]}, {"point": "saddle 1", "what": "Between the two ends of its descents, Si2–O7 forms.", "unstable_mode_per_cm": "141i", "that_mode_mostly_changes": ["Si2–O7"], "free_energy_at_25_C_kJ_per_mol": {"ωB97M-V": 38.7, "PBE0-D3(BJ)": 42.8, "r²SCAN-D4": 36.5, "LC-ωPBE-D3(BJ)": 45.1, "CCSD(T)": 43.0, "ωB97M-V in C-PCM": 29.6}, "energy_without_thermal_terms_by_ωB97M-V_kJ_per_mol": -8.6, "centre": "Si2", "centre's_charge": 1.82, "centre's_neighbours": [{"atoms": "Si2–N5", "group": "NH(Si), which leaves", "length_ang": 1.722, "bond_order": 0.75, "charge": -1.2, "hydrogen_bonds_accepted": 0}, {"atoms": "Si2–N1", "group": "NH₂", "length_ang": 1.711, "bond_order": 0.83, "charge": -1.05, "hydrogen_bonds_accepted": 0, "angle_from_the_leaving_atom": 113}, {"atoms": "Si2–N3", "group": "NH₂", "length_ang": 1.709, "bond_order": 0.81, "charge": -1.05, "hydrogen_bonds_accepted": 0, "angle_from_the_leaving_atom": 110}, {"atoms": "Si2–F4", "group": "F", "length_ang": 1.668, "bond_order": 0.54, "charge": -0.63, "hydrogen_bonds_accepted": 0, "angle_from_the_leaving_atom": 105}, {"atoms": "Si2–O7", "group": "OH", "length_ang": 2.655, "bond_order": 0.13, "charge": -1.04, "hydrogen_bonds_accepted": 1, "angle_from_the_leaving_atom": 84}]}, {"point": "intermediate 1", "what": "an adduct", "molecules": "Si₂H₉N₃OF⁻ + H₂O", "free_energy_at_25_C_kJ_per_mol": {"ωB97M-V": -24.9, "PBE0-D3(BJ)": -19.2, "r²SCAN-D4": -25.4, "LC-ωPBE-D3(BJ)": -20.4, "CCSD(T)": -24.2, "ωB97M-V in C-PCM": -39.8}, "energy_without_thermal_terms_by_ωB97M-V_kJ_per_mol": -89.5, "centre": "Si2", "centre's_charge": 1.78, "centre's_neighbours": [{"atoms": "Si2–N5", "group": "NH(Si), which leaves", "length_ang": 1.765, "bond_order": 0.69, "charge": -1.19, "hydrogen_bonds_accepted": 0}, {"atoms": "Si2–N1", "group": "NH₂", "length_ang": 1.778, "bond_order": 0.68, "charge": -1.01, "hydrogen_bonds_accepted": 1, "angle_from_the_leaving_atom": 115}, {"atoms": "Si2–N3", "group": "NH₂", "length_ang": 1.742, "bond_order": 0.78, "charge": -1.05, "hydrogen_bonds_accepted": 0, "angle_from_the_leaving_atom": 123}, {"atoms": "Si2–F4", "group": "F", "length_ang": 1.798, "bond_order": 0.4, "charge": -0.67, "hydrogen_bonds_accepted": 0, "angle_from_the_leaving_atom": 86}, {"atoms": "Si2–O8", "group": "OH", "length_ang": 1.773, "bond_order": 0.56, "charge": -0.98, "hydrogen_bonds_accepted": 0, "angle_from_the_leaving_atom": 94}]}, {"point": "saddle 2", "what": "Between the two ends of its descents, H19 moves from O8 to N5.", "unstable_mode_per_cm": "816i", "that_mode_mostly_changes": ["O8–H19", "N5–H19"], "free_energy_at_25_C_kJ_per_mol": {"ωB97M-V": 16.6, "PBE0-D3(BJ)": 14.6, "r²SCAN-D4": 6.1, "LC-ωPBE-D3(BJ)": 17.0, "CCSD(T)": 17.5, "ωB97M-V in C-PCM": 5.1}, "energy_without_thermal_terms_by_ωB97M-V_kJ_per_mol": -39.0, "note": "By ωB97M-V, with the thermal terms, it lies under a neighbouring minimum, and so is no barrier from that side.", "centre": "Si2", "centre's_charge": 1.79, "centre's_neighbours": [{"atoms": "Si2–N5", "group": "NH₂(Si), which leaves", "length_ang": 1.994, "bond_order": 0.43, "charge": -1.04, "hydrogen_bonds_accepted": 0}, {"atoms": "Si2–N1", "group": "NH₂", "length_ang": 1.732, "bond_order": 0.79, "charge": -1.05, "hydrogen_bonds_accepted": 0, "angle_from_the_leaving_atom": 89}, {"atoms": "Si2–N3", "group": "NH₂", "length_ang": 1.744, "bond_order": 0.75, "charge": -1.05, "hydrogen_bonds_accepted": 0, "angle_from_the_leaving_atom": 89}, {"atoms": "Si2–F4", "group": "F", "length_ang": 1.737, "bond_order": 0.46, "charge": -0.68, "hydrogen_bonds_accepted": 0, "angle_from_the_leaving_atom": 178}, {"atoms": "Si2–O7", "group": "OH", "length_ang": 1.691, "bond_order": 0.68, "charge": -0.97, "hydrogen_bonds_accepted": 0, "angle_from_the_leaving_atom": 90}], "other_changing_bonds": [{"atoms": "N5–H19", "length_ang": 1.213, "bond_order": 0.52}, {"atoms": "O8–H19", "length_ang": 1.315, "bond_order": 0.34}]}, {"point": "intermediate 2", "what": "an adduct", "molecules": "Si₂H₁₀N₃OF + OH⁻", "free_energy_at_25_C_kJ_per_mol": {"ωB97M-V": 17.4, "PBE0-D3(BJ)": 19.2, "r²SCAN-D4": 12.2, "LC-ωPBE-D3(BJ)": 20.0, "CCSD(T)": 19.2, "ωB97M-V in C-PCM": 10.6}, "energy_without_thermal_terms_by_ωB97M-V_kJ_per_mol": -46.0, "centre": "Si2", "centre's_charge": 1.8, "centre's_neighbours": [{"atoms": "Si2–N5", "group": "NH₂(Si), which leaves", "length_ang": 2.122, "bond_order": 0.34, "charge": -0.98, "hydrogen_bonds_accepted": 0}, {"atoms": "Si2–N1", "group": "NH₂", "length_ang": 1.739, "bond_order": 0.76, "charge": -1.05, "hydrogen_bonds_accepted": 0, "angle_from_the_leaving_atom": 87}, {"atoms": "Si2–N3", "group": "NH₂", "length_ang": 1.73, "bond_order": 0.79, "charge": -1.05, "hydrogen_bonds_accepted": 0, "angle_from_the_leaving_atom": 87}, {"atoms": "Si2–F4", "group": "F", "length_ang": 1.713, "bond_order": 0.49, "charge": -0.66, "hydrogen_bonds_accepted": 0, "angle_from_the_leaving_atom": 178}, {"atoms": "Si2–O7", "group": "OH", "length_ang": 1.665, "bond_order": 0.73, "charge": -0.99, "hydrogen_bonds_accepted": 0, "angle_from_the_leaving_atom": 88}]}, {"point": "saddle 3", "what": "Between the two ends of its descents, Si2–N5 breaks and H17 moves from O7 to O8.", "unstable_mode_per_cm": "139i", "that_mode_mostly_changes": ["Si2–N5"], "free_energy_at_25_C_kJ_per_mol": {"ωB97M-V": 15.2, "PBE0-D3(BJ)": 18.0, "r²SCAN-D4": 10.0, "LC-ωPBE-D3(BJ)": 20.2, "CCSD(T)": 18.8, "ωB97M-V in C-PCM": 7.6}, "energy_without_thermal_terms_by_ωB97M-V_kJ_per_mol": -43.8, "note": "By ωB97M-V, with the thermal terms, it lies under a neighbouring minimum, and so is no barrier from that side.", "centre": "Si2", "centre's_charge": 1.82, "centre's_neighbours": [{"atoms": "Si2–N5", "group": "NH₂(Si), which leaves", "length_ang": 2.368, "bond_order": 0.22, "charge": -1.0, "hydrogen_bonds_accepted": 0}, {"atoms": "Si2–N1", "group": "NH₂", "length_ang": 1.731, "bond_order": 0.77, "charge": -1.06, "hydrogen_bonds_accepted": 0, "angle_from_the_leaving_atom": 85}, {"atoms": "Si2–N3", "group": "NH₂", "length_ang": 1.725, "bond_order": 0.79, "charge": -1.05, "hydrogen_bonds_accepted": 0, "angle_from_the_leaving_atom": 83}, {"atoms": "Si2–F4", "group": "F", "length_ang": 1.686, "bond_order": 0.52, "charge": -0.65, "hydrogen_bonds_accepted": 0, "angle_from_the_leaving_atom": 177}, {"atoms": "Si2–O7", "group": "OH", "length_ang": 1.643, "bond_order": 0.77, "charge": -1.0, "hydrogen_bonds_accepted": 0, "angle_from_the_leaving_atom": 84}], "other_changing_bonds": [{"atoms": "O7–H17", "length_ang": 1.05, "bond_order": 0.61}, {"atoms": "O8–H17", "length_ang": 1.479, "bond_order": 0.24}]}, {"point": "the products' complex", "molecules": "SiH₄N₂OF⁻ + SiH₅N + H₂O", "free_energy_at_25_C_kJ_per_mol": {"ωB97M-V": -37.9, "PBE0-D3(BJ)": -38.5, "r²SCAN-D4": -43.3, "LC-ωPBE-D3(BJ)": -31.9, "CCSD(T)": -39.9, "ωB97M-V in C-PCM": -46.4}, "energy_without_thermal_terms_by_ωB97M-V_kJ_per_mol": -94.4, "centre": "Si2", "centre's_charge": 1.82, "centre's_neighbours": [{"atoms": "Si2–N5", "group": "NH₂(Si), which leaves", "length_ang": 3.832, "bond_order": 0, "charge": -1.02, "hydrogen_bonds_accepted": 1}, {"atoms": "Si2–N1", "group": "NH₂", "length_ang": 1.727, "bond_order": 0.75, "charge": -1.06, "hydrogen_bonds_accepted": 1}, {"atoms": "Si2–N3", "group": "NH₂", "length_ang": 1.729, "bond_order": 0.76, "charge": -1.08, "hydrogen_bonds_accepted": 0}, {"atoms": "Si2–F4", "group": "F", "length_ang": 1.657, "bond_order": 0.55, "charge": -0.62, "hydrogen_bonds_accepted": 0}, {"atoms": "Si2–O7", "group": "O", "length_ang": 1.581, "bond_order": 1.03, "charge": -1.17, "hydrogen_bonds_accepted": 1}], "imaginary_modes_counted_as_real_per_cm": ["18i"]}], "barrier": {"at_25_C_kJ_per_mol": {"ωB97M-V": 42.2, "PBE0-D3(BJ)": 42.8, "r²SCAN-D4": 37.6, "LC-ωPBE-D3(BJ)": 45.1, "CCSD(T)": 43.4, "ωB97M-V in C-PCM": 50.4}, "range_over_the_methods_kJ_per_mol": 12.8, "that_range_as_percent_of_ωB97M-V's_barrier": 30, "by_ωB97M-V_it_runs": "from intermediate 1 to intermediate 2", "its_parts_by_ωB97M-V_kJ_per_mol": {"energy_in_a_vacuum": 104.5, "the_continuum": -60.9, "zero_point_energy": -1.3, "thermal_enthalpy": -0.5, "minus_T_times_entropy": 0.5}, "the_same_rise_by_the_structures'_B3LYP-D4_kJ_per_mol": 40.7}, "rates": [{"celsius": 25, "barrier_by_ωB97M-V_kJ_per_mol": 42.2, "log10_of_the_rate_per_second_with_1_mol_per_L_of_etchant": {"ωB97M-V": 5.4, "PBE0-D3(BJ)": 5.3, "r²SCAN-D4": 6.2, "LC-ωPBE-D3(BJ)": 4.9, "CCSD(T)": 5.2, "ωB97M-V in C-PCM": 4.0}}, {"celsius": 80, "barrier_by_ωB97M-V_kJ_per_mol": 46.7, "log10_of_the_rate_per_second_with_1_mol_per_L_of_etchant": {"ωB97M-V": 6.0, "PBE0-D3(BJ)": 5.4, "r²SCAN-D4": 6.3, "LC-ωPBE-D3(BJ)": 5.0, "CCSD(T)": 5.3, "ωB97M-V in C-PCM": 5.4}}], "other_minima": [{"point": "intermediate 3", "what": "an adduct", "molecules": "Si₂H₁₀N₃OF + OH⁻", "free_energy_at_25_C_kJ_per_mol": {"ωB97M-V": -14.8, "PBE0-D3(BJ)": -12.3, "r²SCAN-D4": -20.9, "LC-ωPBE-D3(BJ)": -11.8, "CCSD(T)": -14.2, "ωB97M-V in C-PCM": -20.7}, "energy_without_thermal_terms_by_ωB97M-V_kJ_per_mol": -81.2, "centre": "Si2", "centre's_charge": 1.8, "centre's_neighbours": [{"atoms": "Si2–N5", "group": "NH(Si), which leaves", "length_ang": 1.75, "bond_order": 0.71, "charge": -1.2, "hydrogen_bonds_accepted": 0}, {"atoms": "Si2–N1", "group": "NH₃", "length_ang": 2.022, "bond_order": 0.4, "charge": -0.79, "hydrogen_bonds_accepted": 0, "angle_from_the_leaving_atom": 89}, {"atoms": "Si2–N3", "group": "NH₂", "length_ang": 1.731, "bond_order": 0.79, "charge": -1.05, "hydrogen_bonds_accepted": 0, "angle_from_the_leaving_atom": 124}, {"atoms": "Si2–F4", "group": "F", "length_ang": 1.733, "bond_order": 0.46, "charge": -0.65, "hydrogen_bonds_accepted": 0, "angle_from_the_leaving_atom": 90}, {"atoms": "Si2–O7", "group": "OH", "length_ang": 1.667, "bond_order": 0.73, "charge": -0.99, "hydrogen_bonds_accepted": 0, "angle_from_the_leaving_atom": 117}]}, {"point": "intermediate 4", "what": "an adduct", "molecules": "Si₂H₉N₃OF⁻ + H₂O", "free_energy_at_25_C_kJ_per_mol": {"ωB97M-V": -19.2, "PBE0-D3(BJ)": -14.0, "r²SCAN-D4": -23.6, "LC-ωPBE-D3(BJ)": -13.8, "CCSD(T)": -17.7, "ωB97M-V in C-PCM": -24.5}, "energy_without_thermal_terms_by_ωB97M-V_kJ_per_mol": -81.7, "centre": "Si2", "centre's_charge": 1.76, "centre's_neighbours": [{"atoms": "Si2–N5", "group": "NH(Si), which leaves", "length_ang": 1.76, "bond_order": 0.69, "charge": -1.19, "hydrogen_bonds_accepted": 0}, {"atoms": "Si2–N1", "group": "NH₂", "length_ang": 1.751, "bond_order": 0.74, "charge": -1.06, "hydrogen_bonds_accepted": 0, "angle_from_the_leaving_atom": 118}, {"atoms": "Si2–N3", "group": "NH₃", "length_ang": 2.136, "bond_order": 0.32, "charge": -0.78, "hydrogen_bonds_accepted": 0, "angle_from_the_leaving_atom": 86}, {"atoms": "Si2–F4", "group": "F", "length_ang": 1.752, "bond_order": 0.44, "charge": -0.66, "hydrogen_bonds_accepted": 0, "angle_from_the_leaving_atom": 89}, {"atoms": "Si2–O7", "group": "O", "length_ang": 1.61, "bond_order": 0.94, "charge": -1.17, "hydrogen_bonds_accepted": 1, "angle_from_the_leaving_atom": 120}]}], "ways_into_side_wells": [{"from": "intermediate 1", "to": "intermediate 3", "point": "saddle 4", "what": "Between the two ends of its descents, H18 moves from O8 to N1.", "unstable_mode_per_cm": "954i", "that_mode_mostly_changes": ["O8–H18", "N1–H18"], "free_energy_at_25_C_kJ_per_mol": {"ωB97M-V": -12.3, "PBE0-D3(BJ)": -12.5, "r²SCAN-D4": -21.9, "LC-ωPBE-D3(BJ)": -12.0, "CCSD(T)": -10.0, "ωB97M-V in C-PCM": -19.9}, "energy_without_thermal_terms_by_ωB97M-V_kJ_per_mol": -66.5, "centre": "Si2", "centre's_charge": 1.79, "centre's_neighbours": [{"atoms": "Si2–N5", "group": "NH(Si), which leaves", "length_ang": 1.752, "bond_order": 0.71, "charge": -1.19, "hydrogen_bonds_accepted": 0}, {"atoms": "Si2–N1", "group": "NH₃", "length_ang": 1.89, "bond_order": 0.52, "charge": -0.88, "hydrogen_bonds_accepted": 0, "angle_from_the_leaving_atom": 92}, {"atoms": "Si2–N3", "group": "NH₂", "length_ang": 1.735, "bond_order": 0.79, "charge": -1.05, "hydrogen_bonds_accepted": 0, "angle_from_the_leaving_atom": 123}, {"atoms": "Si2–F4", "group": "F", "length_ang": 1.774, "bond_order": 0.43, "charge": -0.66, "hydrogen_bonds_accepted": 0, "angle_from_the_leaving_atom": 88}, {"atoms": "Si2–O7", "group": "OH", "length_ang": 1.702, "bond_order": 0.66, "charge": -0.94, "hydrogen_bonds_accepted": 0, "angle_from_the_leaving_atom": 118}], "other_changing_bonds": [{"atoms": "N1–H18", "length_ang": 1.246, "bond_order": 0.49}, {"atoms": "O8–H18", "length_ang": 1.273, "bond_order": 0.38}]}], "net_reaction": {"about": "That bond's reaction with the neutral reagent, between separate molecules in the continuum with no explicit water, each at 1 mol/L but for water, which is pure. Against eight measured equilibria, ωB97M-V's net reactions are 28 kJ/mol (109%) too favourable for the four in which HF replaces a borate's OH, and 6 (47%) off on average for the rest.", "smiles": "N[Si](N)(F)N[SiH3] + O >> N[SiH3] + N[Si](N)(O)F", "free_energy_at_25_C_kJ_per_mol": {"ωB97M-V": -39.7, "PBE0-D3(BJ)": -36.4, "r²SCAN-D4": -41.8, "LC-ωPBE-D3(BJ)": -35.8, "CCSD(T)": -38.2, "ωB97M-V in C-PCM": -43.9}, "energy_without_thermal_terms_by_ωB97M-V_kJ_per_mol": -24.5}, "other_saddles_or_held_points": {"about": "These are the structures' own B3LYP-D4 energies, with no thermal terms, above the reactants' complex. None is on the paths above.", "list": [{"between": ["intermediate 4", "intermediate 3"], "is_a_saddle": true, "energy_kJ_per_mol": -31.2, "changing_bonds_ang": ["O–H 1.18", "O–H 1.25"]}, {"between": ["the products' complex", "intermediate 1"], "is_a_saddle": true, "energy_kJ_per_mol": 28.3, "changing_bonds_ang": ["Si–N 2.83"]}]}, "starts_in_the_search": 9725, "series": ["Si–NHSiH₃, with NH₂ or F on the centre, in which what changes is the number of F groups on the centre", "Si(NH₂)₂F–NHSiH₃ with each etchant"], "structures_ang": {"the separate cluster": ["N 1.978 -0.869 -0.623", "Si 0.960 0.347 0.002", "N 0.680 -0.005 1.632", "F 1.819 1.703 -0.305", "N -0.572 0.676 -0.695", "Si -2.114 -0.007 -0.296", "H 1.685 -1.843 -0.571", "H 2.507 -0.700 -1.476", "H 1.382 -0.459 2.212", "H -0.009 0.494 2.191", "H -0.570 1.290 -1.511", "H -3.070 0.368 -1.366", "H -2.635 0.493 1.004", "H -2.042 -1.488 -0.196"], "the reactants' complex": ["N -0.680 -0.861 -1.761", "Si -1.135 -0.147 -0.268", "N -1.621 -1.413 0.751", "F -2.362 0.917 -0.545", "N 0.056 0.845 0.420", "Si 0.028 2.532 0.763", "O 2.472 -0.449 1.007", "O 2.084 -1.769 -1.209", "H -0.538 -0.242 -2.560", "H -1.187 -1.692 -2.067", "H -1.774 -1.252 1.744", "H -2.181 -2.193 0.411", "H 1.167 -1.514 -1.448", "H 1.327 2.895 1.384", "H -1.062 2.912 1.703", "H -0.156 3.370 -0.454", "H 0.960 0.358 0.671", "H 2.249 -1.282 -0.326", "H 2.355 -1.015 1.784"], "saddle 1": ["N -1.067 -1.188 -2.046", "Si -0.013 -0.063 -1.304", "N 1.504 -0.357 -0.572", "F 0.543 0.671 -2.694", "N -0.842 1.175 -0.443", "Si -0.215 2.176 0.814", "O -0.771 -1.576 0.741", "O 1.081 -1.624 2.448", "H -1.391 -1.969 -1.483", "H -0.902 -1.450 -3.016", "H 1.577 -0.951 0.248", "H 2.339 -0.391 -1.151", "H -1.840 1.266 -0.629", "H 0.978 2.948 0.376", "H 0.189 1.419 2.031", "H -1.280 3.136 1.204", "H -1.432 -0.943 1.049", "H 0.285 -1.580 1.751", "H 1.258 -0.700 2.676"], "intermediate 1": ["N -1.130 0.206 -1.513", "Si -0.327 0.838 -0.057", "N -0.878 2.296 0.722", "F -1.528 -0.081 0.916", "N 0.892 -0.225 0.647", "Si 0.621 -1.448 1.818", "O 0.488 -1.942 -2.155", "O 0.846 1.769 -1.005", "H -1.111 0.821 -2.325", "H -2.080 -0.138 -1.384", "H -0.306 3.135 0.687", "H -1.407 2.240 1.586", "H 1.088 -1.916 -1.394", "H -0.238 -2.570 1.350", "H 1.950 -2.046 2.148", "H 0.049 -0.977 3.111", "H -0.138 -1.177 -1.960", "H 1.864 -0.010 0.436", "H 1.344 1.223 -1.627"], "saddle 2": ["N 0.041 2.219 0.442", "Si 0.893 0.874 -0.236", "N 0.546 0.212 -1.812", "F 2.044 1.978 -0.925", "N -0.464 -0.356 0.552", "Si -2.019 -0.611 -0.222", "O 2.110 0.127 0.671", "O 0.991 -2.378 0.922", "H 0.412 3.162 0.388", "H -0.743 2.148 1.082", "H 0.249 -0.754 -1.920", "H 1.170 0.466 -2.574", "H -0.615 -0.040 1.516", "H -2.603 0.642 -0.758", "H -2.973 -1.177 0.769", "H -1.857 -1.587 -1.325", "H 1.881 -0.803 0.911", "H 0.793 -2.731 1.801", "H 0.143 -1.392 0.720"], "intermediate 2": ["N 0.312 0.135 1.779", "Si -0.250 1.176 0.505", "N -1.904 1.260 0.007", "F -0.465 2.507 1.563", "N -0.073 -0.486 -0.802", "Si -0.574 -2.107 -0.296", "O 0.893 1.952 -0.425", "O 2.464 0.218 -1.559", "H 0.981 -0.607 1.592", "H 0.542 0.582 2.664", "H -2.391 0.522 -0.491", "H -2.552 1.837 0.537", "H -0.575 -0.201 -1.650", "H 0.477 -2.662 0.583", "H -1.870 -2.032 0.413", "H -0.727 -2.983 -1.485", "H 1.563 1.333 -0.883", "H 0.948 -0.444 -1.085", "H 3.198 -0.001 -0.966"], "saddle 3": ["N 0.326 0.189 1.771", "Si -0.238 1.285 0.556", "N -1.884 1.311 0.040", "F -0.419 2.604 1.591", "N -0.098 -0.590 -0.883", "Si -0.610 -2.179 -0.353", "O 0.875 1.942 -0.458", "O 2.510 0.317 -1.494", "H 0.937 -0.587 1.533", "H 0.634 0.611 2.645", "H -2.337 0.520 -0.406", "H -2.547 1.832 0.609", "H -0.609 -0.261 -1.707", "H 0.392 -2.684 0.613", "H -1.940 -2.077 0.294", "H -0.716 -3.146 -1.478", "H 1.585 1.293 -0.878", "H 0.914 -0.515 -1.129", "H 3.225 0.136 -0.867"], "the products' complex": ["N -1.445 1.040 -0.201", "Si -0.501 2.017 0.865", "N -0.519 1.163 2.368", "F -1.355 3.375 1.279", "N 0.293 -1.549 -0.292", "Si 0.181 -2.502 -1.731", "O 0.865 2.459 0.202", "O 2.458 0.385 -0.337", "H -2.387 0.770 0.076", "H 1.884 1.185 -0.136", "H -0.226 1.666 3.205", "H -0.106 0.232 2.378", "H 0.339 -2.049 0.598", "H -1.053 -3.332 -1.854", "H 0.217 -1.574 -2.888", "H 1.343 -3.423 -1.787", "H -0.372 -0.763 -0.210", "H -1.425 1.258 -1.196", "H 1.810 -0.357 -0.339"], "intermediate 3": ["N 0.187 -1.280 -1.225", "Si -0.072 0.584 -0.483", "N -1.141 0.912 -1.804", "F -0.332 2.176 0.148", "N -0.595 -0.112 1.034", "Si -1.091 0.766 2.428", "O 1.564 0.853 -0.665", "O 2.902 -1.370 -0.606", "H -0.528 -1.960 -0.957", "H 0.223 -1.279 -2.248", "H -1.738 1.734 -1.779", "H -1.526 0.189 -2.404", "H -0.614 -1.125 1.135", "H -1.435 -0.233 3.479", "H -0.040 1.653 2.996", "H -2.299 1.609 2.216", "H 2.149 0.014 -0.639", "H 1.125 -1.615 -0.905", "H 3.263 -1.516 0.280"], "intermediate 4": ["N -0.043 1.114 -1.521", "Si -0.165 0.410 0.077", "N 1.435 -0.857 -0.552", "F -1.615 1.341 0.398", "N -1.112 -1.063 0.256", "Si -2.788 -1.134 0.611", "O 0.736 0.931 1.306", "O 3.212 1.398 0.936", "H -0.527 1.996 -1.673", "H 0.844 1.117 -2.017", "H 1.659 -1.537 0.179", "H 2.283 -0.302 -0.691", "H -0.652 -1.965 0.156", "H -3.664 -0.506 -0.417", "H -3.166 -2.576 0.670", "H -3.177 -0.541 1.921", "H 1.267 -1.383 -1.414", "H 2.198 1.223 1.075", "H 3.277 2.334 0.700"], "saddle 4": ["N -1.396 -1.123 0.264", "Si 0.200 -0.222 0.725", "N -0.385 0.217 2.297", "F 1.741 0.567 1.109", "N 0.085 0.826 -0.675", "Si 1.190 2.063 -1.118", "O 1.018 -1.704 0.549", "O -1.380 -2.108 -2.054", "H -1.590 -1.891 0.911", "H -2.212 -0.507 0.312", "H -1.365 0.144 2.553", "H 0.108 0.893 2.873", "H -0.696 0.683 -1.312", "H 0.655 2.710 -2.352", "H 2.560 1.584 -1.449", "H 1.343 3.139 -0.102", "H -0.471 -2.043 -2.378", "H -1.369 -1.611 -0.883", "H 1.964 -1.619 0.730"]}, "run_times": ["search by a learned potential (OrbMol-v2) plus a model of solvation, 3 runs (5 to 19 atoms): 34 to 1,263 s each on 16 vCPUs (AMD EPYC).", "convergence of saddles, with the descents to their ends, by B3LYP-D4 in C-PCM water, in PySCF, 6 runs (19 atoms): 326 to 656 s each on 8 vCPUs (AMD EPYC, Intel Xeon).", "relaxation of the lowest candidates by B3LYP-D4 in C-PCM water, in PySCF, 7 runs (19 atoms): 26 to 270 s each on 8 vCPUs (AMD EPYC, Intel Xeon).", "vibrations by B3LYP-D4 in C-PCM water, in PySCF, 11 runs (14 to 19 atoms): 147 to 358 s each on 16 vCPUs (AMD EPYC).", "def2-TZVPD single points in PySCF, in four functionals in SMD water, and in ωB97M-V also in C-PCM and a vacuum, 16 runs (3 to 19 atoms): 18 to 408 s each on 4 vCPUs (AMD EPYC, Intel Xeon).", "relaxation of the lowest candidates by B3LYP-D4 in C-PCM water, in PySCF, 5 runs (3 to 14 atoms): 17 to 169 s each on 4 vCPUs (AMD EPYC).", "search by a learned potential (OrbMol-v2) plus a model of solvation, 4 runs (3 to 10 atoms): 10 to 234 s each on 4 vCPUs (AMD EPYC).", "vibrations by B3LYP-D4 in C-PCM water, in PySCF, 4 runs (3 to 10 atoms): 7 to 106 s each on 4 vCPUs (AMD EPYC)."]}